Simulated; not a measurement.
{"material": "amorphous Ta₅₄Ga₂₅Zr₂₁ oxide", "family": "optical oxide films and glasses", "design": {"base": "Ta", "second": "Zr", "second_percent": 21, "third": "Ga", "third_percent": 25, "fourth": null, "fourth_percent": 0}, "nominal_atomic_percent": {"Ga": 7.95, "O": 68.2, "Ta": 17.17, "Zr": 6.68}, "method": "One cell of this glass, which learned potentials quenched from the melt and DFT then relaxed. One cell's values scatter about the glass's. Springs kept the hot anions from pairing. So fast a quench leaves more disorder than a real glass has, and the composition may really crystallise or unmix. VASP then calculated the cells in r²SCAN+rVV10 at one k-point, without spin. A cell counts as relaxed if no force is over 0.15 eV/Å. A learned potential proposes how the ions follow a strain or a field, and directions in which it slides are pinned. That can leave one cell's modulus a fifth too high. The moduli are Voigt's averages, an upper bound. Neighbours are counted within 1.32 times the cation's usual distance to its three nearest anions, and their means are over the cations. The mean bond length averages each kind of bond's median. The formation energy is from the elements' crystals and molecules, whose runs had their own cutoff and k-meshes, with no correction. The electrons' responses are plain r²SCAN's. The spectrum is of independent electrons on a finer mesh, with the empty bands raised by HSE06's shift. Tauc's line is fitted where α is 30,000 to 200,000 per cm, and no gap is given where it ends well below the cells' lowest transitions. The index is at 633 nm, from ε∞ in a finite field, with that spectrum's dispersion.", "check_against_measurements": {"summary": "Against measurements on dense films and bulk glasses of oxides and oxynitrides, this method's mean error, and its root-mean-square error in a change, were: density 1% low and 5% (45 cases); Young's modulus 18% low and 21% (29 cases); index 1% high and 3% (34 cases); dielectric constant κ 3% low and 37% (76 cases); Tauc gap 13% low and 23% (31 cases, and 1 with no value). Over amorphous materials of all sorts, they were 1% high and 2% for 50 bond lengths, and 1% high and 13% for 53 coordination numbers. No formation energy or thermal conductivity was compared.", "properties": {"density": {"bar": "met", "least_change_taken_as_resolved": "12%"}, "Young's modulus": {"bar": "missed, with an error in a change of 21% (23% among films), against a bar of 11% and 64% for predicting no change", "least_change_taken_as_resolved": "26%"}, "refractive index": {"bar": "missed, with an error in a change of 4.1% among films, against a bar of 3.5% and 19% for predicting no change", "least_change_taken_as_resolved": "7%"}, "dielectric constant κ": {"bar": "missed, with an error in a change of 37% (45% among films), against a bar of 15% and 90% for predicting no change", "least_change_taken_as_resolved": "57%"}, "Tauc gap": {"bar": "missed, with an error in a change of 23%, against a bar of 9% and 39% for predicting no change", "least_change_taken_as_resolved": "26%"}, "mean bond length": {"bar": "missed, with an error in a change of 2.7% among films, against a bar of 2% and 22% for predicting no change", "least_change_taken_as_resolved": "4%"}, "mean coordination number": {"bar": "missed, with an error in a change of 13% (15% among films), against a bar of 10% and 69% for predicting no change", "least_change_taken_as_resolved": "17%"}}}, "atoms_in_the_cell": {"Ga": 9, "O": 70, "Ta": 17, "Zr": 7}, "density_g_per_cm3": 6.461, "youngs_modulus_gpa": 114.842, "mean_coordination": 5.485, "mean_bond_length_angstrom": 1.979, "formation_energy_ev_per_atom": -2.93, "static_dielectric_constant": 15.653, "refractive_index": 2.033, "tauc_gap_ev": 4.922, "bulk_modulus_gpa": 96.129, "shear_modulus_gpa": 44.14, "electronic_dielectric_constant": 3.987, "hse06_gap_between_levels_at_gamma_ev": 4.888, "failures": [], "structure_from_the_learned_potential": {"cubic_cell_side_angstrom": 11.245, "positions_angstrom": {"Ga": [[10.977, 3.554, 7.401], [9.998, 1.091, 9.663], [10.32, 6.581, 1.395], [7.019, 2.001, 8.99], [1.354, 5.209, 2.336], [7.995, 10.429, 7.96], [1.177, 10.379, 5.274], [0.197, 7.444, 4.497], [9.311, 8.86, 5.756]], "O": [[7.825, 0.43, 3.327], [4.596, 5.664, 4.627], [9.531, 9.548, 7.426], [9.905, 10.67, 1.706], [5.189, 3.593, 1.997], [10.816, 7.509, 8.51], [0.565, 0.791, 4.566], [9.585, 5.375, 9.917], [3.349, 6.021, 7.327], [1.593, 0.106, 0.682], [9.818, 7.016, 5.377], [6.029, 5.515, 8.054], [0.182, 6.644, 2.889], [2.831, 9.436, 5.213], [8.902, 5.381, 1.494], [4.161, 7.816, 10.133], [7.626, 11.169, 0.616], [2.787, 0.392, 9.562], [1.92, 8.528, 7.626], [8.591, 6.158, 7.597], [1.442, 8.879, 10.171], [1.09, 2.711, 6.446], [5.424, 0.913, 4.97], [3.986, 0.215, 2.229], [8.332, 0.684, 8.968], [2.851, 4.299, 2.823], [4.928, 10.377, 10.765], [0.237, 3.902, 3.916], [6.83, 8.701, 0.598], [6.912, 6.006, 5.578], [9.015, 7.89, 1.446], [4.865, 7.738, 6.191], [2.55, 6.419, 1.408], [3.108, 9.116, 1.067], [6.453, 6.571, 2.818], [7.033, 7.033, 10.086], [7.614, 11.135, 6.304], [8.089, 2.97, 1.953], [10.978, 9.188, 4.949], [9.659, 1.678, 0.068], [6.638, 9.462, 8.708], [5.204, 5.817, 0.739], [2.12, 2.887, 9.012], [7.699, 8.945, 4.869], [5.745, 1.485, 7.794], [1.743, 1.966, 2.611], [3.875, 3.733, 7.229], [4.156, 4.322, 9.995], [11.191, 4.489, 1.411], [3.098, 1.119, 7.041], [5.49, 9.675, 3.945], [2.08, 6.049, 9.863], [1.515, 10.117, 3.213], [10.231, 1.904, 2.644], [4.123, 7.704, 3.253], [7.068, 4.658, 10.945], [9.54, 9.55, 10.226], [0.915, 10.881, 7.085], [1.73, 6.846, 5.208], [6.184, 2.239, 10.594], [0.712, 4.895, 8.199], [8.944, 4.715, 4.013], [10.943, 2.119, 8.475], [0.255, 0.03, 9.464], [3.263, 2.425, 4.675], [7.835, 3.571, 8.626], [9.576, 3.966, 6.41], [0.257, 6.966, 0.066], [3.769, 2.03, 0.45], [5.813, 3.531, 5.852]], "Ta": [[9.739, 3.865, 2.564], [1.594, 1.16, 8.26], [6.823, 10.899, 4.653], [4.672, 2.007, 6.401], [1.328, 2.525, 4.573], [8.727, 5.503, 5.784], [11.228, 6.134, 9.573], [3.394, 0.198, 0.103], [8.646, 1.211, 1.602], [2.498, 7.71, 11.129], [5.092, 5.191, 6.411], [5.409, 3.763, 0.07], [7.665, 5.387, 9.061], [2.801, 4.598, 8.698], [2.926, 7.759, 6.332], [5.803, 8.773, 10.206], [8.731, 9.584, 0.582]], "Zr": [[0.257, 9.448, 8.579], [3.748, 2.246, 2.601], [5.941, 7.649, 4.451], [7.202, 6.46, 0.932], [0.51, 0.331, 2.288], [3.498, 9.606, 3.066], [4.313, 5.768, 2.544]]}}, "structure_relaxed_by_dft": {"cubic_cell_side_angstrom": 11.197, "positions_angstrom": {"Ga": [[11.044, 3.533, 7.213], [10.007, 1.167, 9.427], [10.223, 6.499, 1.331], [6.979, 1.978, 8.926], [1.237, 5.304, 2.322], [7.889, 10.422, 7.809], [1.15, 10.493, 5.24], [0.148, 7.503, 4.46], [9.232, 8.84, 5.706]], "O": [[7.783, 0.295, 3.086], [4.623, 5.527, 4.661], [9.437, 9.496, 7.389], [9.956, 10.68, 1.532], [5.015, 3.592, 2.109], [10.803, 7.411, 8.417], [0.765, 1.074, 4.573], [9.466, 5.499, 10.079], [3.229, 5.903, 7.303], [1.659, 0.11, 0.723], [9.719, 6.993, 5.307], [5.986, 5.483, 8.133], [0.139, 6.769, 2.83], [2.767, 9.383, 5.249], [8.718, 5.383, 1.609], [4.144, 7.76, 10.071], [7.682, 11.102, 0.375], [2.896, 0.253, 9.539], [1.899, 8.457, 7.661], [8.587, 6.086, 7.625], [1.474, 8.856, 10.125], [1.355, 3.379, 6.195], [5.41, 1.016, 4.686], [4.126, 0.004, 2.221], [8.325, 0.69, 8.816], [2.505, 4.457, 3.307], [4.975, 10.282, 10.761], [11.185, 3.883, 3.796], [6.818, 8.672, 0.574], [6.861, 6.052, 5.674], [8.97, 7.854, 1.428], [4.791, 7.556, 6.275], [2.556, 6.285, 1.392], [3.088, 8.999, 1.114], [6.333, 6.589, 2.844], [6.978, 7.011, 10.045], [7.588, 11.136, 6.12], [7.969, 2.868, 1.928], [10.887, 9.25, 4.926], [9.561, 1.852, 11.037], [6.554, 9.426, 8.566], [5.117, 5.731, 0.816], [2.108, 2.763, 8.989], [7.627, 8.89, 4.796], [5.757, 1.36, 7.697], [2.044, 1.971, 2.592], [3.953, 3.664, 7.319], [4.066, 4.244, 10.026], [11.015, 4.61, 1.361], [3.07, 1.151, 6.928], [5.379, 9.585, 4.013], [2.067, 5.994, 9.847], [1.485, 10.144, 3.264], [10.221, 1.916, 2.451], [3.965, 7.571, 3.416], [6.974, 4.645, 10.934], [9.602, 9.36, 10.108], [0.928, 10.774, 7.085], [1.589, 6.794, 5.265], [6.17, 2.246, 10.533], [0.646, 4.757, 8.357], [8.651, 4.582, 4.049], [11.016, 1.955, 8.085], [0.272, 0.026, 9.482], [3.458, 2.557, 4.688], [7.86, 3.536, 8.603], [9.545, 3.943, 6.375], [0.298, 7.01, 0.08], [3.943, 1.914, 0.552], [5.896, 3.543, 5.95]], "Ta": [[9.554, 3.861, 2.586], [1.721, 1.02, 8.279], [6.794, 10.833, 4.48], [4.721, 2.048, 6.318], [1.503, 2.896, 4.405], [8.668, 5.475, 5.787], [11.155, 6.108, 9.59], [3.478, 0.123, 0.168], [8.668, 1.204, 1.374], [2.483, 7.644, 11.072], [5.051, 5.211, 6.503], [5.312, 3.705, 0.134], [7.659, 5.329, 9.097], [2.728, 4.514, 8.679], [2.833, 7.711, 6.323], [5.808, 8.688, 10.1], [8.771, 9.513, 0.498]], "Zr": [[0.191, 9.384, 8.582], [4.06, 1.934, 2.819], [5.884, 7.576, 4.514], [7.082, 6.46, 0.962], [0.593, 0.468, 2.31], [3.427, 9.458, 3.117], [4.204, 5.65, 2.656]]}}, "run_times": ["melt and quench on the learned potential PET-MAD-S 1.6 (with VASP's single points, to correct its pressure), 6 runs (98 to 104 atoms): 7,670 to 9,859 s each on 4 vCPUs (AMD EPYC).", "r²SCAN+rVV10 relaxation in VASP, 6 runs (98 to 104 atoms): 1,188 to 1,939 s each on 16 vCPUs (AMD EPYC, Intel Xeon).", "r²SCAN response to a field in VASP, 4 runs (101 to 104 atoms): 2,840 to 3,669 s each on 16 vCPUs (AMD EPYC).", "r²SCAN+rVV10 force constants in VASP, 4 runs (101 to 104 atoms): 1,334 to 1,664 s each on 16 vCPUs (AMD EPYC).", "r²SCAN+rVV10 elastic constants in VASP, 6 runs (98 to 104 atoms): 1,469 to 2,691 s each on 16 vCPUs (AMD EPYC, Intel Xeon).", "HSE06 levels in VASP, 4 runs (101 to 104 atoms): 306 to 417 s each on 16 vCPUs (AMD EPYC, Intel Xeon).", "r²SCAN optical spectrum in VASP, 4 runs (101 to 104 atoms): 675 to 1,784 s each on 16 vCPUs (AMD EPYC, Intel Xeon)."]}